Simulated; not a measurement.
{"formula": "Pb6LaO7Br", "space_group": "Cmcm", "property": "effective masses", "method": {"name": "r²SCAN+rVV10 without spin–orbit coupling or phonons, as the bare bands' conductivity masses, averaged over each edge's carriers at 300 K", "program": "The DFT code and BoltzTraP2 26.3.1", "known_error": "In our tests against HSE06 with spin–orbit coupling, r²SCAN's mean masses were 8% off for the electrons of 12 semiconductors and 13% off for the holes of nine, which were mostly too light."}, "notes": ["The layers lie in the ac plane.", "A carrier's mass is the harmonic mean over directions.", "The distance to the next band is the least at one k-point, among the states within 0.1 eV of the edge.", "Spin–orbit coupling on its heavy atoms can change the masses markedly.", "Values are capped at 50 mₑ. A heavier mass is only rough, and the interpolation's noise can make it far too light.", "Coordinates of k are in the reciprocal axes of the conventional cell.", "The remaining notes are on the crystal's structure and ground state.", "The gap in r²SCAN+rVV10 is typically 20 to 30% too narrow, by our tests.", "With spin–orbit coupling a gap in r²SCAN+rVV10 is usually too narrow, so it needn't be nearer the real one than the gap without."], "caution": "The crystal's structure or ground state is in some doubt; see the notes after the results.", "values": {"electron_mass_mₑ": 0.38, "electron_masses_by_direction_mₑ": {"along c": 0.34, "along a": 0.36, "along b": 0.49}, "electron_mass_within_layers_mₑ": 0.35, "electron_density_of_states_mass_mₑ": 0.37, "effective_density_of_conduction_states_at_300_K_per_cm3": 5.7e+18, "conduction_bottom_at": "Γ", "distance_to_the_next_conduction_band_eV": 0.27, "hole_mass_mₑ": 1.5, "hole_masses_by_direction_mₑ": {"along a": 0.97, "along c": 1.1, "along b": "over 50"}, "hole_mass_within_layers_mₑ": 1.0, "hole_density_of_states_mass_mₑ": 2.7, "effective_density_of_valence_states_at_300_K_per_cm3": 1.1e+20, "valence_top_at": "near k = (0.51, 0, 0)", "distance_to_the_next_valence_band_eV": 0.19}, "structure": {"cell": {"a": 9.592, "b": 15.97, "c": 8.158}, "sites": [["Pb", "8f", 0, 0.2346, 0.011], ["Pb", "8g", 0.2086, 0.6044, 0.25], ["Pb", "8g", 0.2401, 0.8658, 0.25], ["La", "4a", 0, 0, 0], ["O", "4c", 0, 0.8089, 0.25], ["O", "8g", 0.1548, 0.9913, 0.25], ["O", "16h", 0.1523, 0.1331, 0.0297], ["Br", "4b", 0, 0.5, 0]], "relaxed_in": "r²SCAN+rVV10", "starting_structure": "a measured one from the Crystallography Open Database"}, "ground_state": {"method": "r²SCAN+rVV10", "program": "dft", "energy_above_hull_meV_per_atom": 0, "magnetic_order": "none"}, "notes_on_the_results": {"notes": ["Holes, whose edge lies at a point near k = (0.51, 0, 0): 0.97 mₑ along a, 1.06 along c and 57 along b, with a harmonic mean of 1.51. Within the layers the mass runs from 0.97 mₑ along a to 1.06 along c, with a harmonic mean of 1.02. Their density-of-states mass, with all bands and valleys, is 2.66 mₑ. At the edge's own wavevector, the next band lies 0.35 eV lower. Among the states within 0.1 eV of the edge, that vertical distance falls to about 0.19 eV.", "The remaining notes are on the crystal's structure and ground state.", "The ground state's band edges weren't searched for again with spin–orbit coupling, so its gap with that may be too wide."]}, "run_times": {"this_property": ["r²SCAN+rVV10 single point with band energies, 6 runs (30 atoms, 16 k-points): from 14 s (bands at 24 k-points) to 71 s (bands at 320 k-points) on 16 vCPUs (AMD EPYC), summing to 4.5 min.", "BoltzTraP2, band interpolation and Boltzmann transport (30 atoms, 7 bands, 412 irreducible k-points): 12 s on 4 vCPUs (AMD EPYC).", "Together these used 73 vCPU-minutes."]}}